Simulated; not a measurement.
{"formula": "Mg7Al10", "space_group": "R-3m", "property": "relaxed structure and formation energy", "method": {"name": "r²SCAN", "program": "dft", "known_error": "On alloys and other crystals with few anions or none in our tests, it missed measured formation enthalpies by 0.05 eV per atom and volumes by 1.5% on average. Its competing phases and elements may have used any of our builds. Put on one zero, their energies agreed within 0.13 meV per atom in nine of ten, but about one magnetic run in fifty ended in another state."}, "notes": ["A learned potential took the relaxation's first steps, and DFT finished it. No distortion of lower symmetry was looked for, except any that an order of spins or orbitals brings, so the crystal may be unstable against one.", "The hull is built from a list of measured and predicted phases of these elements, in the same method. Most of those were relaxed by a learned potential and then loosely by DFT, which in a few left the potential's cell as it was.", "The states at the Fermi level are averaged over about 0.1 eV.", "A label such as Mg1 counts that element's sites, in the structure's order.", "The formation energy is relative to hcp Mg and fcc Al.", "Our list of phases has no other structure of this formula, so none was compared."], "values": {"formation_energy_eV_per_atom": 0.071, "energy_above_hull_meV_per_atom": 85, "cohesive_energy_eV_per_atom": 2.75, "band_gap_eV": 0.0, "states_at_fermi_level_per_eV_per_atom": 0.36, "unenhanced_sommerfeld_coefficient_mJ_per_K2_per_mol_of_atoms": 0.86, "density_g_per_cm3": 2.13, "volume_Å3_per_atom": 20.15, "magnetic_order": "none", "dimensions_of_bonding": 3, "is_polar": false, "nearest_neighbours_Å": {"Al–Al": 2.61, "Mg–Al": 2.72, "Mg–Mg": 3.07}, "neighbours": {"Mg1": "12 Al (6 at 3.20 and 6 at 3.52 Å) and 6 Mg at 3.53 Å", "Mg2": "7 Al (1 at 2.83, 3 at 3.09 and 3 at 3.10 Å) and 3 Mg at 3.23 Å", "Mg3": "10 Al (1 at 2.72, 6 at 2.99 and 3 at 3.17 Å) and 4 Mg (1 at 3.07 and 3 at 3.53 Å)", "Mg4": "4 Mg (1 at 3.07 and 3 at 3.23 Å) and 9 Al (3 at 3.11 and 6 at 3.13 Å)", "Al1": "3 Al at 2.72 Å and 7 Mg (1 at 2.83, 3 at 3.09 and 3 at 3.11 Å)", "Al2": "3 Al at 2.72 Å and 7 Mg (1 at 2.72, 3 at 3.17 and 3 at 3.20 Å)", "Al3": "6 Al (2 at 2.61, 2 at 2.68 and 2 at 2.72 Å) and 6 Mg (5 at 2.99 to 3.13 and 1 at 3.52 Å) [icosahedron]"}, "lowest_mixture_of_other_formulas": [{"formula": "MgAl2", "space_group": "P6_3/mmc", "share_of_atoms": 0.706, "formation_energy_eV_per_atom": -0.012, "structure_is_from": "the Materials Project"}, {"formula": "Mg3Al2", "space_group": "P4_132", "share_of_atoms": 0.294, "formation_energy_eV_per_atom": -0.018, "structure_is_from": "OQMD"}], "energy_above_that_mixture_meV_per_atom": 85}, "structure": {"cell": {"a": 5.29, "c": 42.405}, "sites": [["Mg", "3a", 0, 0, 0], ["Mg", "6c", 0, 0, 0.139], ["Mg", "6c", 0, 0, 0.3753], ["Mg", "6c", 0, 0, 0.4476], ["Al", "6c", 0, 0, 0.2056], ["Al", "6c", 0, 0, 0.311], ["Al", "18h", 0.1643, 0.8357, 0.9251]], "relaxed_in": "r²SCAN", "before_relaxation": {"source": "a guess, made by putting other elements into another crystal's structure, and relaxing or resizing it with learned potentials", "space_group": "R-3m", "cell": {"a": 5.274, "c": 42.356}, "sites": [["Mg", "3a", 0, 0, 0], ["Mg", "6c", 0, 0, 0.1391], ["Mg", "6c", 0, 0, 0.3751], ["Mg", "6c", 0, 0, 0.4482], ["Al", "6c", 0, 0, 0.2053], ["Al", "6c", 0, 0, 0.3109], ["Al", "18h", 0.1647, 0.8353, 0.9249]]}}, "notes_on_the_results": {"notes": ["The relaxed crystal is itself among the listed phases, one built by analogy with a form of Ba₇Al₁₀.", "No moments survive from a start with parallel spins."]}, "run_times": {"relaxation_and_ground_state": ["The learned potential PET-MAD, first guess at the structure, which DFT may not use (17 atoms): 15 s on 4 vCPUs (AMD EPYC).", "r²SCAN single point, 3 runs (17 atoms): from 8 s (98 k-points, light settings) to 14 s (98 k-points, spin-polarised, light settings) on 4 vCPUs, summing to 32 s.", "r²SCAN relaxation, 2 runs (17 atoms): 8 s (121 k-points, 5 steps) and 13 s (338 k-points, 4 steps) on 16 vCPUs (AMD EPYC).", "r²SCAN single point with band energies (17 atoms, 169 k-points, bands at 94 k-points): 11 s on 16 vCPUs (AMD EPYC).", "Together these used 12 vCPU-minutes."]}}